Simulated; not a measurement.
{"material": "amorphous SiO₂/largely crystalline HfO₂ with an oxide layer of 50% Gd and 50% Zr", "family": "dipole layers between amorphous silica and largely crystalline hafnia", "design": {"dopant": "Gd", "codopant": "Zr", "share": 50}, "added_cations_1e14_per_cm2": {"Gd": 3.63, "Zr": 3.63}, "method": "Learned potentials made this structure. NEP89 quenched the two films, and PET-MAD relaxed them, and then, with every mass set to 25 u, melted the middle of the stack at 5000 K, held it at 3200 K for 4.5 ps, cooled it to 1400 K in 9 ps and then to 100 K, and relaxed it. r²SCAN in VASP at 420 eV (PAW, Γ point, dipole correction) then relaxed it for up to 12 steps, towards 0.12 eV/Å. Atoms tagged 0 stayed where the potentials put them, and those tagged 2 moved as one body. A threshold shift is the vacuum step of a blank, which is the same stack with a layer of HfO₂, less this stack's. The learned potential is poor for open 4f shells, so it melted Y in place of Gd, and only the DFT relaxation tells the two apart. There Gd is trivalent, with its 4f electrons held in the core, so their levels are left out of the gap. Our DFT code has no PAW file of Eu, Gd or Yb with 4f in the core, so VASP calculated these cells. The undoped ones are our DFT code's.", "check_against_measurements": "This method missed its check: for six elements, differences between mean shifts were 0.32 V off, where 0.25 was allowed and predicting no change gives 0.44. That supports a large change's direction, and not its size. The other quantities are unchecked. Measured with Gd alone, in other stacks: about −0.35 V from a cap of unknown dose, though +0.11 V without the gate's silicon overlayer (Caraveo-Frescas et al., Applied Physics Letters, 2012). No measured shift was compared for Zr.", "limits": "There is no silicon channel, gate metal or fixed charge, and the layer was put at the interface by hand. The potentials have no explicit long-range electrostatics. PET-MAD's energies favour large dipoles more than r²SCAN's do, so it probably exaggerates differences between layers. The slab's free faces can set its gap. The melt's height is fixed by an assumed volume for each oxide, which the added thickness mostly repeats.", "note": "This is one small glass. Its step scatters from glass to glass by 0.6 to 1.2 V, depending on the layer, so only the mean of many is a prediction. A state's shares are of its weight inside VASP's PAW spheres, and another division would give other shares.", "zero_of_the_shifts": "The blank only adds HfO₂ to HfO₂, which should shift nothing, yet its vacuum step lies 0.26 ± 0.05 V from that of the stack with no layer, for an unknown cause. So the zero of these shifts is unsure by about that much, and those from the blank were mostly more negative than the measured ones. This layer's mean shift is negative from the blank and positive from the stack with no layer, so the calculation doesn't show which way it moves a threshold.", "threshold_shift_of_all_cells_V": {"mean": -0.202, "standard_error": 0.063, "cells": 128, "mean_from_the_stack_with_no_layer": 0.063}, "r2SCAN": {"vacuum_step_hafnia_less_silica_eV": -1.313, "slab_gap_eV": 4.207, "highest_filled_state_shares": {"O": 0.94, "Si": 0.0, "Hf": 0.02, "Zr": 0.01, "Gd": 0.03}, "lowest_empty_state_shares": {"O": 0.12, "Si": 0.0, "Hf": 0.08, "Zr": 0.73, "Gd": 0.07}, "threshold_shift_V": -0.148, "largest_force_left_eV_per_angstrom": 0.333, "dopants": {"Gd": {"effective_coordination_number": 5.43, "oxygen_bond_angstrom": 2.29, "share_of_its_oxygens_on_Si": 0.42, "share_of_its_oxygens_on_Hf": 0.58}, "Zr": {"effective_coordination_number": 5.39, "oxygen_bond_angstrom": 2.103, "share_of_its_oxygens_on_Si": 0.37, "share_of_its_oxygens_on_Hf": 0.53}}, "Si_O_Si_bridges": 42, "oxygens_on_one_Si": 12, "O_O_bonds": 0}, "structure_from_the_learned_potentials": {"cell_angstrom": [10.5, 10.5, 29.0], "elements": "O Si O O O O O O O O O O O Si Si Si O O Si Si O O O O Si Si O Si Si O Si O Si O O O O Si O Si Si O O O Si O O O O O Si O O O O O O O Si O Si O Si O O Si Si Si Si O O O Hf O O Hf Hf O O O O O O O O O O O O Hf O O O Hf O Hf O O O O O O Hf O Hf O O Hf Hf Hf O O Hf O O O Hf Hf O O O O Hf O Hf Hf O Hf O Hf O Hf O O Hf Hf O O O Hf O O O Hf O Zr Zr O Zr O O O O O O Gd O O Zr O Gd Gd O Gd O O", "tags": "0110011100010000110011011111000110010011100000101001011000011110001100111112112222211121222111121121222111221121222211221121212211222112221112121111111111111111111111", "positions_angstrom": [[9.02, 7.674, 6.228], [9.264, 8.597, 12.259], [3.406, 6.791, 10.916], [6.569, 7.898, 8.838], [5.704, 0.952, 7.88], [3.069, 8.619, 12.708], [9.504, 10.074, 12.915], [2.571, 1.85, 9.775], [7.184, 9.766, 6.29], [5.627, 4.313, 5.662], [6.888, 3.154, 7.547], [9.364, 2.796, 12.588], [9.786, 10.264, 6.188], [10.114, 6.482, 6.566], [3.222, 9.884, 6.508], [6.782, 3.162, 5.919], [8.084, 5.801, 17.366], [0.227, 7.917, 12.516], [4.653, 4.762, 6.928], [9.652, 3.538, 6.203], [4.761, 6.566, 13.401], [0.905, 6.325, 10.687], [3.261, 10.345, 8.06], [5.592, 5.608, 10.374], [3.49, 6.978, 12.546], [2.291, 6.179, 9.878], [2.055, 9.84, 10.356], [3.73, 2.215, 14.875], [9.175, 4.836, 8.825], [6.327, 1.685, 5.428], [5.993, 0.391, 6.356], [6.866, 10.02, 10.38], [2.954, 9.968, 11.707], [0.166, 2.249, 6.061], [3.303, 5.57, 6.503], [3.97, 0.599, 14.836], [5.41, 5.811, 7.894], [2.508, 6.942, 6.92], [4.45, 10.38, 11.326], [5.454, 4.072, 10.965], [7.713, 8.901, 9.574], [2.224, 7.022, 8.513], [3.272, 8.268, 6.428], [9.987, 6.098, 8.158], [8.67, 9.215, 6.719], [1.891, 0.118, 5.887], [8.698, 8.307, 10.768], [4.352, 3.371, 7.764], [5.808, 2.852, 9.901], [10.084, 5.055, 5.756], [0.534, 0.724, 6.59], [9.648, 4.228, 10.244], [1.067, 7.062, 6.209], [2.152, 0.379, 12.776], [6.453, 3.987, 12.172], [8.748, 9.251, 8.34], [8.274, 3.358, 5.347], [9.363, 3.619, 7.786], [5.638, 2.512, 8.353], [3.885, 3.662, 11.365], [6.014, 10.102, 11.812], [2.135, 6.226, 13.097], [10.17, 3.881, 11.704], [4.597, 10.316, 5.788], [0.81, 0.624, 8.22], [6.348, 6.304, 9.094], [2.533, 3.288, 10.544], [0.74, 6.419, 12.29], [2.168, 0.381, 9.11], [7.698, 5.417, 9.089], [6.523, 0.799, 12.729], [2.381, 4.579, 9.547], [9.144, 9.393, 14.897], [3.17, 0.731, 19.237], [0.824, 0.096, 15.198], [1.791, 0.739, 23.22], [1.765, 9.724, 19.449], [0.001, 3.08, 15.49], [3.54, 7.138, 23.652], [3.54, 9.945, 23.593], [7.039, 9.947, 23.6], [7.042, 1.888, 23.651], [3.541, 4.696, 23.598], [3.576, 3.809, 19.906], [3.276, 8.229, 15.576], [3.541, 5.216, 15.916], [8.781, 4.742, 21.644], [7.185, 6.155, 19.651], [8.79, 7.463, 21.837], [8.79, 0.741, 23.223], [5.289, 9.99, 21.639], [1.693, 3.268, 17.979], [3.589, 8.804, 20.018], [5.115, 10.005, 19.465], [0.106, 8.651, 20.062], [1.791, 5.99, 23.225], [5.044, 3.06, 14.484], [8.643, 0.738, 15.502], [8.78, 9.991, 21.639], [5.602, 9.114, 17.731], [7.039, 4.698, 23.606], [5.29, 4.742, 21.644], [5.292, 0.74, 23.224], [6.056, 8.722, 12.65], [5.525, 4.954, 19.595], [2.139, 5.897, 17.968], [3.541, 1.886, 23.651], [0.042, 3.326, 22.125], [3.859, 2.414, 18.383], [1.493, 4.661, 19.493], [1.788, 4.738, 21.642], [7.295, 5.52, 14.716], [3.543, 8.576, 22.122], [1.792, 2.211, 21.833], [5.291, 7.463, 21.839], [1.788, 9.986, 21.638], [3.659, 6.955, 17.06], [6.884, 7.429, 18.053], [0.039, 9.945, 23.59], [0.042, 7.138, 23.651], [5.477, 1.218, 18.363], [7.24, 8.898, 15.543], [0.041, 8.575, 22.121], [6.964, 8.983, 19.918], [7.041, 3.331, 22.128], [8.936, 9.744, 19.454], [7.042, 7.139, 23.653], [3.542, 3.327, 22.124], [1.84, 8.443, 17.885], [0.228, 7.237, 17.573], [0.043, 1.886, 23.65], [8.79, 5.992, 23.228], [5.293, 2.213, 21.839], [10.375, 5.925, 19.188], [8.72, 4.681, 19.387], [5.292, 5.991, 23.229], [8.791, 2.215, 21.837], [0.04, 4.696, 23.596], [9.081, 3.515, 17.764], [1.766, 4.147, 16.149], [4.906, 6.66, 18.68], [1.791, 7.46, 21.835], [0.19, 0.369, 18.84], [7.04, 8.58, 22.125], [8.417, 7.877, 13.468], [2.519, 9.718, 14.626], [6.497, 7.429, 14.211], [5.303, 4.007, 17.795], [5.674, 4.595, 15.82], [0.272, 5.553, 16.245], [7.033, 3.607, 20.01], [8.162, 0.521, 18.142], [7.298, 3.203, 15.723], [8.837, 8.209, 18.153], [10.269, 8.162, 15.873], [9.922, 1.595, 17.205], [3.467, 2.479, 16.464], [10.235, 5.208, 12.677], [8.874, 4.577, 15.997], [1.205, 3.23, 11.562], [6.671, 0.368, 16.619], [7.216, 2.595, 13.475], [2.329, 2.86, 14.353], [0.506, 1.679, 13.665], [10.442, 3.535, 20.063], [5.666, 6.731, 16.255]]}, "structure_after_r2SCAN": {"cell_angstrom": [10.5, 10.5, 29.0], "elements": "O Si O O O O O O O O O O O Si Si Si O O Si Si O O O O Si Si O Si Si O Si O Si O O O O Si O Si Si O O O Si O O O O O Si O O O O O O O Si O Si O Si O O Si Si Si Si O O O Hf O O Hf Hf O O O O O O O O O O O O Hf O O O Hf O Hf O O O O O O Hf O Hf O O Hf Hf Hf O O Hf O O O Hf Hf O O O O Hf O Hf Hf O Hf O Hf O Hf O O Hf Hf O O O Hf O O O Hf O Zr Zr O Zr O O O O O O Gd O O Zr O Gd Gd O Gd O O", "tags": "0110011100010000110011011111000110010011100000101001011000011110001100111112112222211121222111121121222111221121222211221121212211222112221112121111111111111111111111", "positions_angstrom": [[9.02, 7.674, 6.228], [9.243, 8.642, 12.232], [3.384, 6.738, 10.899], [6.569, 7.898, 8.838], [5.704, 0.952, 7.88], [3.022, 8.564, 12.69], [9.492, 10.121, 12.888], [2.557, 1.848, 9.775], [7.184, 9.766, 6.29], [5.627, 4.313, 5.662], [6.888, 3.154, 7.547], [9.264, 2.806, 12.459], [9.786, 10.264, 6.188], [10.114, 6.482, 6.566], [3.222, 9.884, 6.508], [6.782, 3.162, 5.919], [8.337, 6.248, 16.984], [0.173, 7.924, 12.499], [4.653, 4.762, 6.928], [9.652, 3.538, 6.203], [4.7, 6.457, 13.382], [0.866, 6.336, 10.664], [3.261, 10.345, 8.06], [5.598, 5.606, 10.374], [3.446, 6.944, 12.526], [2.257, 6.164, 9.865], [2.021, 9.83, 10.343], [3.562, 2.167, 14.741], [9.175, 4.836, 8.825], [6.327, 1.685, 5.428], [5.993, 0.391, 6.356], [6.781, 10.034, 10.32], [2.87, 9.918, 11.734], [0.166, 2.249, 6.061], [3.303, 5.57, 6.503], [3.693, 0.544, 14.815], [5.41, 5.811, 7.894], [2.508, 6.942, 6.92], [4.351, 10.435, 11.375], [5.422, 4.075, 10.96], [7.685, 8.923, 9.554], [2.224, 7.022, 8.513], [3.272, 8.268, 6.428], [9.987, 6.098, 8.158], [8.67, 9.215, 6.719], [1.891, 0.118, 5.887], [8.677, 8.366, 10.748], [4.352, 3.371, 7.764], [5.79, 2.852, 9.9], [10.084, 5.055, 5.756], [0.534, 0.724, 6.59], [9.649, 4.24, 10.214], [1.067, 7.062, 6.209], [1.974, 0.266, 12.791], [6.398, 3.93, 12.181], [8.748, 9.251, 8.34], [8.274, 3.358, 5.347], [9.363, 3.619, 7.786], [5.638, 2.512, 8.353], [3.845, 3.685, 11.331], [5.917, 10.035, 11.745], [2.073, 6.207, 13.063], [10.134, 3.894, 11.67], [4.597, 10.316, 5.788], [0.81, 0.624, 8.22], [6.348, 6.304, 9.094], [2.495, 3.295, 10.518], [0.685, 6.428, 12.265], [2.168, 0.381, 9.11], [7.698, 5.417, 9.089], [6.507, 0.597, 12.775], [2.324, 4.57, 9.505], [8.95, 9.514, 14.82], [2.945, 0.661, 18.814], [0.712, 0.395, 15.354], [1.572, 0.823, 22.947], [1.548, 9.64, 19.174], [-0.163, 3.269, 15.268], [3.321, 7.221, 23.378], [3.321, 10.028, 23.319], [6.82, 10.03, 23.327], [6.823, 1.972, 23.377], [3.322, 4.779, 23.324], [3.368, 3.809, 19.666], [3.166, 8.268, 15.499], [3.4, 5.266, 15.583], [8.562, 4.826, 21.371], [7.035, 6.212, 19.157], [8.571, 7.547, 21.563], [8.571, 0.825, 22.949], [5.07, 10.074, 21.365], [1.388, 3.181, 17.721], [3.378, 8.849, 19.782], [4.897, 10.056, 19.222], [-0.165, 8.711, 19.817], [1.572, 6.073, 22.951], [4.933, 2.897, 14.318], [8.485, 0.912, 15.238], [8.561, 10.074, 21.365], [5.46, 9.294, 17.485], [6.82, 4.781, 23.332], [5.071, 4.825, 21.37], [5.073, 0.824, 22.951], [5.918, 8.576, 12.431], [5.345, 5.062, 19.3], [2.121, 5.61, 17.68], [3.322, 1.969, 23.377], [-0.177, 3.41, 21.851], [3.651, 2.413, 18.198], [1.301, 4.624, 19.231], [1.569, 4.821, 21.369], [7.175, 5.596, 14.534], [3.324, 8.659, 21.848], [1.573, 2.295, 21.559], [5.072, 7.546, 21.566], [1.569, 10.07, 21.364], [3.455, 6.903, 16.881], [6.725, 7.624, 17.695], [-0.18, 10.029, 23.317], [-0.177, 7.221, 23.377], [5.318, 1.348, 18.312], [7.11, 8.942, 15.487], [-0.178, 8.658, 21.847], [6.776, 9.049, 19.655], [6.822, 3.415, 21.854], [8.752, 9.916, 19.22], [6.823, 7.223, 23.379], [3.323, 3.41, 21.851], [1.598, 8.222, 17.742], [-0.208, 7.275, 17.252], [-0.176, 1.97, 23.376], [8.57, 6.076, 22.954], [5.074, 2.297, 21.565], [10.293, 5.964, 18.93], [8.575, 4.794, 19.172], [5.073, 6.074, 22.955], [8.572, 2.298, 21.563], [-0.179, 4.78, 23.322], [8.851, 3.732, 17.515], [1.644, 4.226, 15.966], [4.706, 6.81, 18.476], [1.572, 7.544, 21.561], [0.034, 0.386, 18.64], [6.821, 8.664, 21.851], [8.32, 7.991, 13.414], [2.176, 9.685, 14.673], [6.391, 7.468, 14.098], [5.11, 4.155, 17.53], [5.461, 4.629, 15.504], [0.189, 5.69, 15.957], [6.848, 3.744, 19.762], [8.016, 0.751, 17.953], [7.108, 3.322, 15.584], [8.648, 8.516, 17.785], [10.376, 8.402, 15.55], [9.884, 1.771, 17.058], [3.367, 2.594, 16.302], [10.172, 5.218, 12.646], [8.762, 4.713, 15.731], [1.166, 3.247, 11.533], [6.495, 0.615, 16.453], [7.2, 2.466, 13.44], [2.21, 2.892, 14.206], [0.378, 1.718, 13.588], [10.208, 3.558, 19.801], [5.546, 6.766, 16.099]]}, "run_times": ["melt and quench of 2 cells with the learned potential PET-MAD, 64 runs (166 atoms): 2,068 to 4,930 s each on 4 vCPUs (AMD EPYC, Intel Xeon).", "r²SCAN relaxation in VASP, 128 runs (166 atoms): 1,004 to 11,550 s each on 16 vCPUs (AMD EPYC, Intel Xeon).", "HSE06 single point in VASP, 4 runs (166 atoms): 1,607 to 2,056 s each on 16 vCPUs (AMD EPYC, Intel Xeon)."]}